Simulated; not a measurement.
{"formula": "CsTlHg2Cl6", "space_group": "C2/c", "property": "relaxed structure and formation energy", "method": {"name": "r²SCAN+rVV10", "program": "our DFT code"}, "notes": ["DFT took every step of the relaxation. No distortion of lower symmetry was looked for, except any that an order of spins or orbitals brings, so the crystal may be unstable against one.", "The values with spin–orbit coupling rest on a further run, with no atom moved. All the others leave it out. In our tests on six compounds, our DFT code and VASP differed by 0.01 eV per atom on average in the coupling's effect on the formation energy.", "The hull is built from a list of measured and predicted phases of these elements, in the same method. Most of those were relaxed by a learned potential and then loosely by DFT, which in a few left the potential's cell as it was.", "Without spin–orbit coupling, which lowers free atoms of Tl, Pb, Bi and Po, the cohesive energy is too high.", "A label such as Cl1 counts that element's sites, in the structure's order.", "The formation energy is relative to bcc Cs, hcp Tl, solid Hg and Cl₂ molecules.", "Our list of phases has no other structure of this formula, so none was compared.", "Without spin–orbit coupling, the gap in r²SCAN+rVV10 of a halide of Tl or Pb is typically about 10% too narrow."], "caution": "Some of these results are doubtful; see the notes after them.", "structure": {"cell": {"a": 15.084, "b": 11.717, "c": 7.288, "beta": 102.33}, "sites": [["Cs", "4e", 0, 0.1818, 0.25], ["Tl", "4e", 0, 0.5416, 0.25], ["Hg", "8f", 0.24, 0.4052, 0.1822], ["Cl", "8f", 0.1342, 0.0211, 0.6046], ["Cl", "8f", 0.1355, 0.2867, -0.0217], ["Cl", "8f", 0.1505, 0.3945, 0.5076]], "relaxed_in": "r²SCAN+rVV10", "before_relaxation": {"source": "a calculated one from the Alexandria database", "space_group": "C2/c", "cell": {"a": 15.074, "b": 14.895, "c": 7.357, "beta": 99.97}, "sites": [["Cs", "4e", 0, 0.1304, 0.25], ["Tl", "4e", 0, 0.586, 0.25], ["Hg", "8f", 0.2276, 0.4017, 0.1963], ["Cl", "8f", 0.1148, 0.072, 0.6977], ["Cl", "8f", 0.1218, 0.2893, 0.0504], ["Cl", "8f", 0.1516, 0.4526, 0.4969]]}}, "values": {"formation_energy_eV_per_atom": -1.195, "energy_above_hull_meV_per_atom": 67, "cohesive_energy_eV_per_atom": 2.44, "band_gap_eV": 2.73, "gap_is_direct": false, "least_direct_gap_eV": 2.92, "density_g_per_cm3": 5.02, "volume_Å3_per_atom": 31.46, "magnetic_order": "none", "formation_energy_with_spin_orbit_eV_per_atom": -1.175, "band_gap_with_spin_orbit_eV": 2.73, "least_direct_gap_with_spin_orbit_eV": 2.9, "dimensions_of_bonding": 3, "is_polar": false, "nearest_neighbours_Å": {"Hg–Cl": 2.35, "Tl–Cl": 3.09, "Cs–Cl": 3.37}, "neighbours": {"Cs": "8 Cl at 3.37 to 3.61 Å", "Tl": "6 Cl (2 at 3.09, 2 at 3.14 and 2 at 3.25 Å) and 2 Tl at 3.77 Å", "Hg": "4 Cl (2 at 2.35 to 2.37 and 2 at 2.87 to 2.97 Å, the nearest two 165° apart) [HgCl₄, with angles of 86 to 165°; 2 more Cl at 3.30 to 3.39 Å]", "Cl1": "1 Hg at 2.35 Å and 2 Cs at 3.43 and 3.48 Å", "Cl2": "1 Hg at 2.37 Å, 1 Tl at 3.09 Å and 1 Cs at 3.37 Å", "Cl3": "2 Hg at 2.87 and 2.97 Å, 2 Tl at 3.14 and 3.25 Å and 1 Cs at 3.61 Å"}, "lowest_mixture_of_other_formulas": [{"formula": "CsHgCl3", "space_group": "P3_2", "share_of_atoms": 0.5, "formation_energy_eV_per_atom": -1.502, "structure_is_from": "the Materials Project"}, {"formula": "TlHgCl3", "space_group": "Pnma", "share_of_atoms": 0.5, "formation_energy_eV_per_atom": -1.022, "structure_is_from": "the Materials Project"}], "energy_above_that_mixture_meV_per_atom": 67}, "notes_on_the_results": {"notes": ["The crystal's relaxation moved far from the starting structure.", "Through its 6 Cl, Tl shares edges with 2 Tl and 4 Hg, and corners with 2 Hg. Through its 4 Cl, Hg shares edges with 2 Tl, and corners with 1 Tl and 2 Hg (Hg–Cl–Hg 94°). That count leaves out Cs.", "Started from a learned potential's guess instead, DFT relaxes the crystal into another form, which isn't clearly lower.", "No moments survive from a start with parallel spins.", "The band gap is indirect, from a point near k = (0.76, 0, 0.22) to Γ. The least direct gap lies at Γ. Here k is in the reciprocal axes of the conventional cell."], "on_the_method": {"known_error": "On compounds with a large volume per atom in our tests, it missed measured formation enthalpies by 0.06 eV per atom and volumes by 1.7% on average. Its competing phases and elements may have used any of our builds. Put on one zero, their energies agreed within 0.13 meV per atom in nine of ten, but about one magnetic run in fifty ended in another state."}}, "run_times": {"relaxation_and_ground_state": ["The learned potential PET-MAD, first guess at the structure, which DFT may not use (20 atoms): 13 s on 4 vCPUs (Intel Xeon).", "Our DFT code, r²SCAN+rVV10 single point, 3 runs (20 atoms): from 10 s (75 k-points) to 14 s (12 k-points, spin-polarised) on 16 vCPUs, summing to 38 s.", "Our DFT code, r²SCAN+rVV10 single point (20 atoms, 12 k-points): 15 s on 4 vCPUs (Intel Xeon).", "Our DFT code, r²SCAN+rVV10 relaxation, 5 runs (20 atoms): from 10 s (18 k-points, 6 steps) to 32 s (8 k-points, 11 steps) on 16 vCPUs (Intel Xeon), summing to 88 s.", "Our DFT code, r²SCAN+rVV10 single point with band energies, 3 runs (20 atoms, 18 k-points): from 8 s (bands at 24 k-points) to 15 s (bands at 59 k-points) on 16 vCPUs (Intel Xeon), summing to 35 s.", "Our DFT code, r²SCAN+rVV10+SOC single point with band energies (20 atoms, 12 k-points, bands at 13 k-points): 44 s on 16 vCPUs (Intel Xeon).", "Together these used 57 vCPU-minutes."]}}